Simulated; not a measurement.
{"formula": "Ag2AuZn7", "space_group": "Cm", "property": "Bader charges", "method": {"name": "r²SCAN, with Bader's analysis of the density", "program": "our DFT code", "known_error": "In our tests on over 100 crystals, our DFT code's and VASP's mean charges of an element differed by 0.01 e in the median, and by about 0.3 e at most, in perchlorates, where our DFT code's match a calculation with all the electrons."}, "notes": ["Sites are numbered by element in the order of the structure's list, and are given only where an element's atoms differ by 0.05 e or more.", "A Bader charge is not an oxidation state: in a salt it's usually smaller, and in an alloy it also counts how the atoms share the space.", "Our own script averages the atoms' charges, and gives any maximum of the density on a bond between two like atoms of a non-metal or metalloid to those atoms.", "Electrons between the atoms, as in an electride, count as an atom's unless the density has a maximum there.", "The values leave out spin–orbit coupling."], "values": {"mean_charges_e": {"Ag": -0.31, "Au": -0.86, "Zn": 0.21}, "charges_of_unlike_sites_e": {"Zn1": 0.23, "Zn2": 0.26, "Zn3": 0.16, "Zn4": 0.19, "Zn5": 0.1, "Zn6": 0.19, "Zn7": 0.36}, "mean_basin_volumes_Å3": {"Ag": 18.8, "Au": 22.0, "Zn": 14.0}}, "structure": {"cell": {"a": 8.337, "b": 4.246, "c": 9.528, "beta": 110.99}, "sites": [["Ag", "2a", 0, 0, 0], ["Ag", "2a", 0.0245, 0, 0.318], ["Au", "2a", 0.0325, 0, 0.6374], ["Zn", "2a", 0.2779, 0, 0.9262], ["Zn", "2a", 0.3173, 0, 0.5467], ["Zn", "2a", 0.3228, 0, 0.2531], ["Zn", "2a", 0.5221, 0, 0.8211], ["Zn", "2a", 0.7245, 0, 0.0888], ["Zn", "2a", 0.7258, 0, 0.3749], ["Zn", "2a", 0.7479, 0, 0.6965]], "relaxed_in": "r²SCAN", "starting_structure": "a calculated one from the Alexandria database"}, "ground_state": {"method": "r²SCAN", "program": "our DFT code", "energy_above_hull_meV_per_atom": 68, "magnetic_order": "none"}, "run_times": {"this_property": ["Our DFT code, r²SCAN single point with Bader charges (10 atoms, 648 k-points): 33 s on 16 vCPUs (AMD EPYC)."]}}